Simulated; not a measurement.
{"material": "amorphous Ge₃₉Sn₈Te₅₃", "nominal_atomic_percent": {"Ge": 39.0, "Sn": 8.0, "Te": 53.0}, "how_its_cells_were_made": "A learned potential (a NEP) cooled 6 melts of about 100 atoms (starting temperature 1200 K) at 0.7 to 2.1 K/ps, under 0.3 GPa, and another, PET-MAD, annealed them. VASP, in r²SCAN+rVV10 without spin, then relaxed each glass's atoms and volume at 0 K. The melts were cooled under a load, which was chosen to bring six trial glasses near their measured densities. So fast a quench leaves more disorder than a real glass has, and the composition may really crystallise or unmix.", "cell": "Number 5 of 6. One cell's values scatter about the glass's.", "atoms_in_the_cell": {"Ge": 39, "Sn": 8, "Te": 53}, "structure": {"method": "A learned potential's quench, last relaxed in r²SCAN+rVV10 by our DFT code.", "cubic_cell_side_angstrom": 14.661, "positions_angstrom": {"Ge": [[4.65, 3.43, 7.8], [0.37, 10.93, 10.18], [2.03, 12.75, 7.15], [11.42, 7.66, 11.64], [3.65, 0.2, 4.3], [7.77, 8.3, 10.71], [10.61, 0.63, 1.9], [3.53, 10.88, 3.65], [6.35, 2.73, 6.21], [8.52, 11.98, 9.52], [8.12, 14.44, 12.51], [13.77, 3.43, 6.04], [0.66, 6.59, 7.92], [3.89, 10.3, 1.29], [3.34, 3.82, 3.9], [4.75, 12.72, 4.69], [10.61, 11.06, 14.29], [14.05, 11.68, 12.44], [0.59, 7.53, 12.62], [13.7, 6.88, 5.79], [1.44, 2.63, 2.79], [12.93, 8.19, 2.51], [13.85, 2.27, 3.82], [14.33, 10.16, 1.34], [6.55, 11.02, 13.61], [5.46, 3.18, 11.62], [13.18, 3.62, 12.95], [3.01, 6.07, 9.66], [6.47, 0.61, 9.27], [6.86, 9.98, 3.45], [5.12, 2.16, 4.18], [12.2, 12.6, 8.42], [14.01, 1.96, 14.65], [10.38, 7.56, 2.2], [0.77, 3.61, 11.79], [7.17, 2.44, 0.08], [9.55, 4.4, 12.57], [2.28, 7.5, 3.33], [4.13, 8.27, 10.24]], "Sn": [[6.8, 6.48, 3.6], [14.08, 0.39, 10.4], [8.23, 11.18, 6.91], [10.84, 0.35, 5.1], [12.86, 13.91, 0.86], [14.5, 10.92, 6.51], [9.7, 3.61, 4.22], [12.52, 4.14, 8.97]], "Te": [[7.05, 12.59, 3.51], [5.72, 0.72, 13.46], [13.08, 9.45, 13.45], [6.31, 12.98, 10.64], [11.64, 5.16, 5.83], [5.71, 7.8, 12.33], [7.66, 0.58, 6.89], [6.31, 9.01, 8.67], [1.02, 11.29, 3.78], [1.84, 0.61, 6.1], [11.58, 2.52, 11.21], [5.56, 5.17, 9.49], [12.48, 9.08, 4.98], [7.23, 1.86, 2.66], [9.65, 1.77, 14.23], [11.99, 13.31, 12.59], [2.96, 4.81, 6.32], [7.86, 2.43, 10.49], [2.01, 8.52, 0.76], [4.67, 12.35, 7.24], [12.02, 2.95, 2.03], [12.46, 1.44, 7.31], [9.03, 8.75, 4.26], [9.31, 6.13, 10.33], [1.81, 8.92, 7.35], [1.02, 3.99, 0.64], [2.68, 5.4, 12.26], [0.67, 12.55, 14.64], [12.07, 9.9, 8.93], [2.59, 0.44, 1.93], [7.68, 4.97, 6.07], [11.63, 11.5, 2.08], [10.15, 13.98, 9.67], [10.88, 12.27, 6.09], [2.23, 9.62, 11.71], [3.95, 1.36, 9.25], [8.38, 12.7, 0.05], [6.74, 4.78, 13.61], [1.23, 1.14, 12.71], [9.26, 10.33, 11.48], [11.84, 5.78, 13.73], [4.0, 5.64, 2.21], [4.87, 8.99, 4.92], [14.51, 6.01, 3.38], [1.84, 13.18, 9.82], [13.77, 6.72, 10.37], [9.01, 5.29, 1.93], [0.64, 2.97, 9.29], [4.29, 12.34, 14.49], [13.52, 14.34, 3.84], [9.73, 8.81, 7.78], [9.49, 8.52, 14.6], [6.21, 9.07, 1.05]]}}, "density": {"method": "The volume that VASP's r²SCAN+rVV10 gave after the learned potential's quench.", "known_error": "It was about 4% under the measured density in 32 chalcogenide glasses and films.", "g_per_cm3": 5.56}, "thermal_conductivity": {"method": "Calculated by the harmonic theory of Allen and Feldman, in r²SCAN+rVV10 without spin, by our plane-wave PAW DFT code. That relaxed the cell's atoms again at its volume, to 0.003 eV/Å, and found its force constants by perturbation theory, at 300 eV and Γ. They were interpolated to 4×4×4 wavevectors. The long-ranged forces of the Born charges are left out in this cell, where the filled and empty levels at that k-point, which may be a defect's, lie within 0.5 eV, and the levels there are smeared by 0.05 eV. A mode's diffusivity sums its couplings to the others by the heat flux, and we gave that sum's delta function a Gaussian's standard deviation of 0.31 meV, which is four spacings of the lower half of the modes. The modes have Bose–Einstein statistics, and the structure is frozen at every temperature. Anharmonicity, the long free paths of sound waves, any electrons' heat and a film's interfaces are left out.", "known_error": "It usually reads low, and it failed its check on changes. For about 35 chalcogenide glasses and films at room temperature, it gave a median of about 0.75 of the measured value, and 0.6 to 1.15 for eight in ten. Most bulk selenides read about 0.7, as did Ge₂Sb₂Te₅, the best-measured film, while one laboratory's films and two Te-rich glasses mostly read high. It followed the changes among bulk Ge–Ga–Se glasses, but among like tellurides it did worse than assuming none. Other temperatures are unchecked, and many such glasses soften or crystallise below 600 K.", "at_300_k_w_per_m_k": 0.154, "along_x_y_and_z_at_300_k_w_per_m_k": [0.149, 0.157, 0.155], "by_temperature_w_per_m_k": {"100 K": 0.143, "150 K": 0.15, "200 K": 0.152, "250 K": 0.153, "300 K": 0.154, "400 K": 0.155, "500 K": 0.155, "600 K": 0.155}}, "notes_on_the_results": {"remarks": ["4 of the 6 melts showed Bragg peaks at first, and ended amorphous only when cooled again, faster."]}, "run_times": ["r²SCAN+rVV10 relaxation, perturbation theory and Allen–Feldman sums in our DFT code (100 atoms): 1,008 s on 16 vCPUs (AMD EPYC)."]}